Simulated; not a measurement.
{"formula": "FeTa3S6", "space_group": "P6_322", "property": "surface energy and work function", "of": {"face": "(1 0 -1 1)", "terminations": ["S, with Ta at 0.59 Å, S at 0.76 Å, S at 1.18 Å, Ta at 1.34 Å, S at 1.54 Å, S at 1.94 Å, Ta at 2.12 Å, S at 2.30 Å and Fe at 2.50 Å beneath it as cut", "S, with Ta at 0.57 Å, S at 0.75 Å, S at 1.17 Å, Ta at 1.33 Å, S at 1.54 Å and Fe at 1.73 Å beneath it as cut"]}, "method": {"name": "r²SCAN on a slab", "program": "dft", "known_error": "In our r²SCAN tests on four faces of Fe and Ni, work functions were 0.25 to 1.0 eV too low, and Fe's mean surface energy matched measurement; other magnets' are untested."}, "notes": ["The slab was started in the crystal's magnetic order, and no other was tried at the face.", "The surface stress is rough: in our test on one face of a metal, it went from 0.8 to 1.9 N/m with the mesh and the thickness.", "The moments are sizes, for each element's outermost atoms, however deep those lie. Each is within a sphere whose radius is about 0.4 of its atom's shortest bond, so a change in that bond at the face changes the value by that alone.", "The cut isn't flat, but goes round some atoms.", "The cut breaks 10.4 Ta–S (2.46 to 2.50 Å), 10.4 Ta–Ta (3.33 Å) and 3.9 Fe–S (2.44 to 2.46 Å) bonds per nm², for the two new faces together.", "The slab's two sides differ, so its energy and stress are their means, and any pair of numbers is in the order of the terminations.", "The slab is bare and stoichiometric. A learned potential (PET-OMat) chose its cut and starting positions, from which r²SCAN relaxed it, with its middle held. A reconstruction may have been missed, and no other thickness was tried.", "The values leave out spin–orbit coupling.", "The remaining notes are on the crystal's structure and ground state.", "Without a U, r²SCAN can turn an insulating sulfide or selenide with moments into a metal, as r²SCAN did GaV₄S₈ in our tests, though most such metals had no gap in HSE06 either.", "r²SCAN can give a metal moments that are too large, or that the real one lacks, and can choose the wrong order."], "caution": "The crystal's structure or ground state is in some doubt; see the notes after the results.", "values": {"mean_surface_energy_J_per_m2": 1.38, "work_function_eV": [4.61, 4.51], "mean_tensile_surface_stress_averaged_over_directions_N_per_m": 0.3, "outer_atoms_move_out_from_slab_middle_A": [{"S": 0.08}, {"S": 0.1}], "moment_within_spheres_of_topmost_atoms_μB": [{"Fe": 2.93}, {"Fe": 3.06}], "their_moment_within_spheres_in_the_crystal_μB": [{"Fe": 3.22}, {"Fe": 3.22}]}, "structure": {"cell": {"a": 5.769, "c": 12.318}, "sites": [["Fe", "2c", "1/3", "2/3", 0.25], ["Ta", "2a", 0, 0, 0], ["Ta", "4f", "1/3", "2/3", 0.5018], ["S", "12i", 0, 0.3324, 0.3732]], "relaxed_in": "r²SCAN", "starting_structure": "a calculated one from the Materials Project", "slab": {"atoms": 120, "thickness_A": 13.9, "surface_cell": {"a": 11.54, "b": 13.6, "gamma": 77.8}}}, "ground_state": {"method": "r²SCAN", "program": "dft", "energy_above_hull_meV_per_atom": 0, "magnetic_order": "antiferromagnetic"}, "notes_on_the_results": {"notes": ["Another cut of this face gives 1.32 J/m², as the mean of its two sides.", "The remaining notes are on the crystal's structure and ground state.", "A non-collinear magnetic order, of which none was calculated, is likely to be lower.", "In its magnetic order, a distortion shifts atoms by up to 0.01 Å, which is averaged out in the structure that is given."]}, "run_times": {"this_property": ["The learned potential PET-OMat, first guess at the structure, which DFT may not use (40 atoms): 13 s on 4 vCPUs (AMD EPYC).", "The learned potential PET-OMat, screening and relaxations of candidate slabs, 5 runs: from 8 s (at most 96 atoms) to 3.7 min (at most 96 atoms, 5 faces) on 16 vCPUs, summing to 9.5 min.", "r²SCAN relaxation in a fixed cell, 4 runs (spin-polarised, cell with vacuum): from 3.0 min (40 atoms, 28 k-points, 4 steps) to 8.5 min (80 atoms, 21 k-points, 6 steps) on 16 vCPUs (AMD EPYC), summing to 23 min.", "r²SCAN relaxation in a fixed cell, 2 runs (120 atoms, 12 k-points, spin-polarised, cell with vacuum): 9.7 min (7 steps) and 30 min (14 steps) on 32 vCPUs (AMD EPYC).", "r²SCAN single point, 5 runs (spin-polarised): from 3.4 min (40 atoms, 350 k-points) to 10 min (40 atoms, 60 k-points, cell with vacuum) on 16 vCPUs (AMD EPYC), summing to 34 min.", "r²SCAN single point, 4 runs (spin-polarised): from 5.9 min (40 atoms, 300 k-points) to 17 min (120 atoms, 20 k-points, cell with vacuum) on 32 vCPUs (AMD EPYC), summing to 50 min.", "Together these used 66 vCPU-hours.", "These runs were for 6 cuts of its faces together."]}}